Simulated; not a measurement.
{"material": "AlN with O on 12.5% of the anion sites and compensating vacancies on 4.17% of the cation sites, stress-free", "wanted": "its permittivity, stiffness and piezoelectric constants", "series": ["AlN with 3n O on anion sites and n cation vacancies, in a cell of 48 formula units, stress-free: the number n changes", "Wurtzites with 6 O on anion sites and 2 cation vacancies, in a cell of 48 formula units, stress-free: the host changes"], "method": "Plane-wave PAW DFT in our DFT code, at 0 K, in a neutral periodic cell of 48 formula units, Al46N42O6, with a smooth cutoff centred at 570 eV (510 in HSE06). Structures were searched with the learned potential PET-MAD, and relaxed on the forces of r²SCAN+rVV10. Vacancies and guest anions are on the lowest sites that a search of the stress-free phase found. The cell's a and c are relaxed, and it keeps its hexagonal shape. Values in r²SCAN, PBEsol, LDA and HSE06 are each relaxed again in that functional, on its own lattice. Gaps are between the last filled and the first empty level on four k-points that include Γ, after a search for lower electronic states. Optical permittivities and Born charges are by perturbation theory, on k-points that our DFT code refines. The ions' harmonic response, the stiffness and the Berry phases are by finite differences on the k-point (¼, ¼, ¼), and in HSE06 on those four points.", "definitions": "Permittivities are relative and at fixed strain, stiffnesses are at fixed field, and piezoelectric constants are the proper ones. All are those of one domain, with no part from moving walls, hopping defects or a change of phase. Axis 3 is c, from a cation to the anion that it bonds along c, and the tensors are averaged about it. d33f = e33/C33 and e31f = e31 − e33·C13/C33 are a clamped film's, kt² = e33²/(e33² + ε₀·ε33·C33), and the sound speed is the longitudinal one at open circuit. The effective polar frequency is that at which one vibration with all the Born charges' strength would give the ions' part of the permittivity. The shifts are means along axis 3, for a field or a strain along it, and linearity is tested only there. Coordinations are Hoppe's effective ones.", "known_errors": ["Mean errors of r²SCAN+rVV10 against measurements at room temperature, with marks that were set beforehand: undoped wurtzites' stiffness, 5% on 15 values (mark 10%); undoped wurtzites' piezoelectric constants, 17% on 6 values (mark 20%); undoped wurtzites' static permittivity, 8% on 5 values (mark 15%); AlScN's stiffness, 5% on 14 values (mark 10%) and 8% on 6 changes with doping (mark 50%); AlScN's piezoelectric constants e, 10% on 11 values (mark 20%) and 22% on 2 changes with doping (mark 50%); AlScN's piezoelectric constants d, 13% on 7 values (mark 30%); d33 in wurtzite alloys other than AlScN, 57% on 4 values (mark 30%), which misses; their gain in d33, 37% on 6 changes with doping (mark 50%); AlN alloys' coupling, 36% on 7 values (mark 30%) and 65% on 2 changes with doping (mark 50%), which misses; AlN alloys' sound speed, 6% on 5 values (mark 7%) and 20% on 3 changes with doping (mark 50%); AlN alloys' static permittivity, 19% on 8 values (mark 20%); wurtzites' optical permittivity, 12% on 11 values (mark 10%) and 37% on 5 changes with doping (mark 50%), which misses.", "For AlN and its alloys alone, the sizes were off by these amounts: static permittivity −35 to +15% (9 values); constants e −13 to +24% (14 values); constants d −22 to +28% (9 values); coupling −4 to +94% (7 values); stiffness −16 to +14% (19 values); optical permittivity −6 to −3% (3 values).", "Most alloys' measured values are films' or resonators', and laboratories differ by up to about half, so that error may not all be the method's. Strained films, GaN's piezoelectric constants and hosts other than AlN, GaN and ZnO weren't checked against measurements.", "Against denser k-meshes, in three alloys, the semilocal permittivities, stiffnesses and e33 moved by 0.2% at most, and the shears' e by under 2%.", "In 8 polar cells VASP, along our DFT code's patterns of shifts, differed on average by 12.6% in the ions' part of ε33, 1.2% in e33 and 0.3% in C33.", "In 12 nitride alloys, the standard deviation between two or three quasi-random arrangements was 0 to 8% in e33, 1 to 12% in d33f and 0 to 5% in ε33."], "phases": {"wurtzite": {"static_permittivity_33": {"r²SCAN+rVV10": 9.51, "r²SCAN": 9.6, "PBEsol": 10.56, "LDA": 10.22, "HSE06": 9.84}, "static_permittivity_11": {"r²SCAN+rVV10": 7.36, "r²SCAN": 7.37, "PBEsol": 7.83, "LDA": 7.65, "HSE06": 7.32}, "optical_permittivity_33": {"r²SCAN+rVV10": 4.15, "r²SCAN": 4.13, "PBEsol": 4.5, "LDA": 4.42, "HSE06": 4.07}, "optical_permittivity_11": {"r²SCAN+rVV10": 3.97, "r²SCAN": 3.96, "PBEsol": 4.3, "LDA": 4.22, "HSE06": 3.91}, "e33_C_per_m2": {"r²SCAN+rVV10": 1.44, "r²SCAN": 1.4, "PBEsol": 1.52, "LDA": 1.58, "HSE06": 1.46}, "e31_C_per_m2": {"r²SCAN+rVV10": -0.7, "r²SCAN": -0.68, "PBEsol": -0.79, "LDA": -0.8, "HSE06": -0.74}, "e15_C_per_m2": {"r²SCAN+rVV10": -0.32, "r²SCAN": -0.3, "PBEsol": -0.34, "LDA": -0.36, "HSE06": -0.32}, "d33_pm_per_V": {"r²SCAN+rVV10": 5.6, "r²SCAN": 5.4, "PBEsol": 6.7, "LDA": 6.7, "HSE06": 5.9}, "d31_pm_per_V": {"r²SCAN+rVV10": -2.6, "r²SCAN": -2.5, "PBEsol": -3.2, "LDA": -3.1, "HSE06": -2.7}, "d15_pm_per_V": {"r²SCAN+rVV10": -2.8, "r²SCAN": -2.7, "PBEsol": -3.3, "LDA": -3.4, "HSE06": -2.8}, "d33f_pm_per_V": {"r²SCAN+rVV10": 4.13, "r²SCAN": 4.01, "PBEsol": 4.75, "LDA": 4.72, "HSE06": 4.23}, "e31f_C_per_m2": {"r²SCAN+rVV10": -1.12, "r²SCAN": -1.09, "PBEsol": -1.26, "LDA": -1.31, "HSE06": -1.18}, "thickness_coupling_kt2_percent": {"r²SCAN+rVV10": 6.6, "r²SCAN": 6.2, "PBEsol": 7.2, "LDA": 7.6, "HSE06": 6.6}, "C33_GPa": {"r²SCAN+rVV10": 350, "r²SCAN": 349, "PBEsol": 320, "LDA": 334, "HSE06": 345}, "C11_GPa": {"r²SCAN+rVV10": 369, "r²SCAN": 368, "PBEsol": 340, "LDA": 356, "HSE06": 367}, "C12_GPa": {"r²SCAN+rVV10": 129, "r²SCAN": 126, "PBEsol": 123, "LDA": 130, "HSE06": 128}, "C13_GPa": {"r²SCAN+rVV10": 102, "r²SCAN": 100, "PBEsol": 101, "LDA": 106, "HSE06": 104}, "C44_GPa": {"r²SCAN+rVV10": 113, "r²SCAN": 113, "PBEsol": 102, "LDA": 106, "HSE06": 113}, "sound_speed_along_c_km_per_s": {"r²SCAN+rVV10": 10.77, "r²SCAN": 10.77, "PBEsol": 10.38, "LDA": 10.51, "HSE06": 10.71}, "gap_eV": {"r²SCAN+rVV10": 3.74, "r²SCAN": 3.76, "PBEsol": 3.07, "LDA": 3.32, "HSE06": 4.54}, "lattice_constants_A": {"r²SCAN+rVV10": [3.103, 4.953], "r²SCAN": [3.107, 4.96], "PBEsol": [3.114, 4.963], "LDA": [3.09, 4.924], "HSE06": [3.106, 4.95]}, "what_explains_them_in_r²SCAN+rVV10": {"c_over_a": 1.596, "mean_u": 0.3834, "least_and_most_buckling_of_a_column_A": [0.39, 0.62], "volume_per_cation_site_A3": 20.66, "density_g_per_cm3": 3.225, "by_element": {"Al": {"coordination": 4.0, "bond_A": 1.876, "bader_charge_e": 2.51, "born_charge_11_33_e": [2.53, 2.68], "shift_against_N_pm_per_MV_per_cm": 0.24, "shift_against_N_pm_per_percent_of_strain": 0.91}, "N": {"coordination": 4.0, "bond_A": 1.885, "bader_charge_e": -2.5, "born_charge_11_33_e": [-2.48, -2.6]}, "O": {"coordination": 2.8, "bond_A": 1.802, "bader_charge_e": -1.74, "born_charge_11_33_e": [-2.01, -2.29], "shift_against_N_pm_per_MV_per_cm": -0.06, "shift_against_N_pm_per_percent_of_strain": 0.02}}, "vacancies'_and_guest_anions'_sites": [{"what": "cation vacancy", "bonded_sites": ["N", "O", "O", "O"], "nearest_vacancy_A": 3.1}, {"what": "cation vacancy", "bonded_sites": ["O", "O", "O", "O"], "nearest_vacancy_A": 3.1}, {"what": "O", "bonded_sites": ["Al", "Al", "Al", "vacancy"], "nearest_vacancy_A": 1.9}, {"what": "O", "bonded_sites": ["Al", "Al", "Al", "vacancy"], "nearest_vacancy_A": 1.9}, {"what": "O", "bonded_sites": ["Al", "Al", "Al", "vacancy"], "nearest_vacancy_A": 1.9}, {"what": "O", "bonded_sites": ["Al", "Al", "Al", "vacancy"], "nearest_vacancy_A": 1.9}, {"what": "O", "bonded_sites": ["Al", "Al", "vacancy", "vacancy"], "nearest_vacancy_A": 1.9}, {"what": "O", "bonded_sites": ["Al", "Al", "Al", "vacancy"], "nearest_vacancy_A": 1.9}], "effective_polar_frequency_11_33_per_cm": [675, 568], "ions'_part_of_the_permittivity_33": {"linear": 5.36, "between fields of ±1 MV/cm": 5.36}, "with_the_ions_clamped": {"e33_C_per_m2": -0.4, "C33_GPa": 449}, "ions'_part_of_e33_C_per_m2": {"linear": 1.84, "between strains of ±0.5%": 1.84}}}}, "changes": {"from": "AlN, stress-free", "the wurtzite phase's static permittivity along c": {"r²SCAN+rVV10": 0.36, "r²SCAN": 0.43, "PBEsol": 0.77, "LDA": 0.69, "HSE06": 0.69, "methods_agree_on_the_sign": "yes"}, "the wurtzite phase's e33, in C/m²": {"r²SCAN+rVV10": -0.07, "r²SCAN": -0.06, "PBEsol": -0.07, "LDA": -0.06, "HSE06": -0.07, "methods_agree_on_the_sign": "yes"}, "the wurtzite phase's d33 with its plane clamped, in pm/V": {"r²SCAN+rVV10": 0.21, "r²SCAN": 0.2, "PBEsol": 0.27, "LDA": 0.29, "HSE06": 0.21, "methods_agree_on_the_sign": "yes"}, "the wurtzite phase's thickness coupling kt², in %": {"r²SCAN+rVV10": -0.2, "r²SCAN": -0.2, "PBEsol": -0.4, "LDA": -0.3, "HSE06": -0.5, "methods_agree_on_the_sign": "yes"}, "the wurtzite phase's C33, in GPa": {"r²SCAN+rVV10": -34, "r²SCAN": -35, "PBEsol": -34, "LDA": -37, "HSE06": -36, "methods_agree_on_the_sign": "yes"}}, "r²SCAN+rVV10_structure_of_the_wurtzite_phase": {"cell_A": [[9.31, 0.0, 0.0], [0.0, 10.751, 0.0], [0.0, 0.0, 9.906]], "fractional_positions": {"Al": "0.9992 0.0021 0.0000; 0.1661 0.2510 0.9993; 0.9997 0.1681 0.2503; 0.1634 0.4179 0.2520; 0.0000 0.9996 0.5000; 0.1670 0.2496 0.5005; 0.9991 0.1650 0.7502; 0.1663 0.4176 0.7481; 0.1661 0.7515 0.0000; 0.9997 0.6638 0.2521; 0.1661 0.9167 0.2494; 0.0011 0.5007 0.4904; 0.1672 0.7511 0.5012; 0.0013 0.6670 0.7475; 0.1675 0.9176 0.7511; 0.3340 0.0006 0.0007; 0.5021 0.2508 0.9996; 0.3332 0.1674 0.2493; 0.4997 0.4167 0.2501; 0.3335 0.0002 0.4995; 0.5001 0.2504 0.4992; 0.3335 0.1683 0.7504; 0.4999 0.4174 0.7520; 0.3338 0.4992 0.0000; 0.5002 0.7478 0.0000; 0.3315 0.6654 0.2490; 0.4996 0.9159 0.2497; 0.3339 0.4998 0.5018; 0.4996 0.7497 0.4998; 0.3332 0.6667 0.7497; 0.4990 0.9167 0.7506; 0.6666 0.9995 0.0004; 0.8324 0.2551 0.0013; 0.6669 0.1664 0.2505; 0.8352 0.4176 0.2505; 0.6660 0.9994 0.5001; 0.8326 0.2488 0.5008; 0.6664 0.1646 0.7511; 0.6722 0.4965 0.0018; 0.8338 0.7490 0.9994; 0.6675 0.6657 0.2501; 0.8336 0.9164 0.2494; 0.6657 0.5000 0.5005; 0.8330 0.7505 0.5004; 0.6650 0.6665 0.7502; 0.8330 0.9150 0.7505", "N": "0.9999 0.0011 0.1911; 0.1668 0.2511 0.1892; 0.0002 0.1668 0.4424; 0.1704 0.4146 0.4459; 0.0001 0.9983 0.6918; 0.1630 0.2512 0.6923; 0.9984 0.1704 0.9395; 0.9997 0.5001 0.2188; 0.1648 0.7500 0.1895; 0.0000 0.6708 0.4460; 0.1670 0.9172 0.4409; 0.1679 0.7514 0.6927; 0.1669 0.9186 0.9420; 0.3333 0.0002 0.1916; 0.5004 0.2498 0.1910; 0.3334 0.1667 0.4414; 0.4999 0.4168 0.4419; 0.3334 0.0019 0.6912; 0.5030 0.2519 0.6911; 0.3339 0.1673 0.9412; 0.5010 0.4182 0.9410; 0.3318 0.4984 0.1896; 0.4996 0.7488 0.1909; 0.3328 0.6663 0.4410; 0.4996 0.9161 0.4411; 0.3335 0.4999 0.6932; 0.4992 0.7506 0.6917; 0.3300 0.6651 0.9410; 0.4997 0.9150 0.9417; 0.6663 0.9994 0.1915; 0.8327 0.2491 0.1936; 0.6660 0.1660 0.4423; 0.8304 0.4149 0.4513; 0.6659 0.9980 0.6915; 0.6678 0.1654 0.9402; 0.6657 0.4999 0.1938; 0.8344 0.7496 0.1893; 0.6670 0.6667 0.4421; 0.8329 0.9168 0.4413; 0.8325 0.7461 0.6921; 0.6689 0.6635 0.9398; 0.8332 0.9164 0.9414", "O": "0.1874 0.4069 0.9301; 0.0229 0.5119 0.6828; 0.0009 0.6880 0.9296; 0.8328 0.2255 0.6831; 0.8150 0.4071 0.9516; 0.6431 0.5116 0.6830"}}, "run_times": ["one phase's search with PET-MAD, and its r²SCAN+rVV10 relaxations in our DFT code, 2 runs (94 atoms): 830 to 2,787 s each on 8 vCPUs (AMD EPYC).", "r²SCAN+rVV10 relaxations and responses to fields and strains, for 1 phase, in our DFT code (94 atoms): 678 s on 16 vCPUs (AMD EPYC).", "the phases relaxed again in r²SCAN, in our DFT code, with steps from PET-MAD (94 atoms): 48 s on 8 vCPUs (AMD EPYC).", "r²SCAN relaxations and responses to fields and strains, for 1 phase, in our DFT code (94 atoms): 444 s on 16 vCPUs (AMD EPYC).", "the phases relaxed again in PBEsol, in our DFT code, with steps from PET-MAD (94 atoms): 34 s on 8 vCPUs (AMD EPYC).", "PBEsol relaxations and responses to fields and strains, for 1 phase, in our DFT code (94 atoms): 255 s on 16 vCPUs (AMD EPYC).", "the phases relaxed again in LDA, in our DFT code, with steps from PET-MAD (94 atoms): 34 s on 8 vCPUs (AMD EPYC).", "LDA relaxations and responses to fields and strains, for 1 phase, in our DFT code (94 atoms): 280 s on 16 vCPUs (AMD EPYC).", "HSE06 relaxations and responses to fields and strains, for 1 phase, in our DFT code (94 atoms): 96 s on one H200."]}